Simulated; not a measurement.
{"formula": "Sr2ZnNpO6", "space_group": "C2/m", "property": "band gap", "method": {"name": "HSE06, without phonons or spin–orbit coupling", "program": "dft", "known_error": "We have no test on such magnets, and in our tests on four magnetic dioxides of actinides HSE06 missed the measured gap by 0.3 eV on average."}, "notes": ["Whether the gap is direct is judged in the zone of the magnetic cell, which is twice as large as the crystal's primitive cell and folds its bands.", "Spin–orbit coupling, which is left out, splits a partly filled f shell, and may change this gap markedly.", "The remaining notes are on the crystal's structure and ground state.", "A partly filled 5f shell has several states in r²SCAN, and a calculation can end in one that is up to 0.1 eV per atom above the lowest, with another gap and another ranking of the magnetic orders.", "The ground state's moments on neptunium are the spins alone, without the orbital moments that spin–orbit coupling brings. The real moments on neptunium, and their order, may be quite different, or they may vanish.", "r²SCAN puts the filled 5f levels of neptunium too high and the empty ones too low, so the real gap may be much wider than r²SCAN's, as it was by 1.5 to 2 eV in our tests of three dioxides.", "r²SCAN can choose the wrong magnetic order, or give one to a crystal that really has none."], "structure": {"cell": {"a": 9.985, "b": 5.751, "c": 5.824, "beta": 125.28}, "sites": [["Sr", "4i", 0.2522, 0, 0.7621], ["Zn", "2a", 0, 0, 0], ["Np", "2d", 0, 0.5, 0.5], ["O", "4i", 0.2546, 0, 0.333], ["O", "8j", 0.0426, 0.2511, 0.7902]], "relaxed_in": "r²SCAN", "starting_structure": "a calculated one from the Alexandria database"}, "values": {"band_gap_eV": 3.77, "gap_type": "direct", "least_direct_gap_eV": 3.77, "band_gap_with_spin_orbit_eV": null}, "ground_state": {"method": "r²SCAN", "program": "dft", "energy_above_hull_meV_per_atom": 26, "band_gap_eV": 2.32, "band_gap_with_spin_orbit_eV": 1.94, "magnetic_order": "antiferromagnetic"}, "notes_on_the_results": {"notes": ["HSE06 with spin–orbit coupling isn't set up here for magnets. The change that the coupling makes in r²SCAN would leave a gap of 3.39 eV, but what it does to this partly filled shell there needn't hold in HSE06."]}, "run_times": {"this_property": ["HSE06 single point with band energies, 2 runs (20 atoms, 24 k-points, bands at 4 k-points, spin-polarised): 4.2 to 8.8 min each on 16 vCPUs (Intel Xeon).", "PBEsol+U single point, 2 runs (20 atoms, 8 k-points, spin-polarised): 21 to 23 s each on 4 vCPUs (Intel Xeon).", "PBEsol+U search for the lowest filling of the orbitals (20 atoms, 8 k-points, spin-polarised, light settings): 12 s on 4 vCPUs (Intel Xeon).", "Together these used 3.5 vCPU-hours."]}}